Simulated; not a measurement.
{"step": "MoO(NH2)Cl2* → MoO(NH2)Cl* + Cl*", "face": "β-Mo₂N(001)", "about": "Part of a network of reactions for the thermal atomic layer deposition of Mo2N on itself. The slab was cut from the crystal at rev-vdW-DF2's lattice (a = 4.244, c = 7.987 Å), and is 10.3 Å thick, with its lowest 67% of atoms held and Mo and N outermost. In rev-vdW-DF2 it had the lowest surface energy of 12 endings with the film's own formula, of 8 low-index faces that aren't polar, each in its smallest cell. In rev-vdW-DF2's tests of this slab with Cl, CO and an adatom, a finer k-mesh than the energies' moved an energy of adsorption by up to 0.03 eV (1.3%), a wider cell (where the site was the same) by 0.01 eV (0.4%), and more held layers by 0.01 eV (0.6%), where the percentages are of those energies' mean size. In rev-vdW-DF2 3.5% of the bulk crystal's phonon modes are imaginary, down to 125i cm⁻¹, so it may distort, though this slab didn't. By that functional's static energies this ending would take up more N wherever the film is stable, so a lone fragment here binds to a face that would probably be partly covered. Vibrations are taken on a rigid slab, so by the reduced mass the stretch of a bond to one of its N, other than H's, can be a quarter or more too low. The film is taken to be this form of the crystal, though it may grow in another, or be amorphous.", "method": "Plane-wave PAW DFT in our DFT code. rev-vdW-DF2 made the structures and vibrations, from starts that learned potentials proposed, and r²SCAN+rVV10, optB88-vdW and RPBE are single points on those structures. optB88-vdW is close kin to rev-vdW-DF2, so their agreement shows little, and RPBE has no dispersion, so it binds large fragments too weakly. A star marks what is adsorbed. Each fragment is alone in its cell on a clean face, where a film that grows is crowded and rough. Energies are electronic, with no zero-point energy unless they say so. The slab is Mo72N36, with its lowest 72 atoms held, in a cell of 1.08 nm² by 25 Å, with a dipole correction. Its k-mesh is 2×2 shifted for structures and 3×3 shifted for energies, which are extrapolated from a Gaussian smearing of 0.2 eV. Each energy had a search for lower electronic states. rev-vdW-DF2's also tested for a magnet, and the other methods have spin only where it found one. Wavenumbers are with the slab held still, so by the reduced mass the stretch of a bond to one of its atoms is too low, by up to about half where that atom is much the lighter. Reactants and products are each at their lowest found, and apart, from runs that aren't among those timed here. Atoms count as bonded within 1.22 times the sum of their covalent radii plus 0.1 Å, and hollows of different stacking aren't told apart.", "search": "The learned potential PET-MAD began 18 scans and 40 guesses with the bonds half made, and refined the lowest, which it also tried at 24 other places. Another learned potential climbed from 32 copies of the lowest tops. DFT tried 4 of the lowest paths, and a lower one may exist. Moves between sites and conformers are taken to be faster than the step. One calculator jumped between all these structures, which is the likely cause of any warning on its trajectory's energy.", "known_errors": ["Against 15 barriers of small molecules on Ru, Rh, Ir and NiAl, derived from measurements (three are those of functionals that match molecular beams, one of them RPBE), the mean absolute error was 0.41 eV (46% of the mean size) in rev-vdW-DF2, 0.50 (55%) in r²SCAN+rVV10, 0.35 (39%) in optB88-vdW and 0.16 (18%) in RPBE. On average rev-vdW-DF2 put the 7 from the gas 0.56 eV (77%) too low, the 5 splittings on the surface 0.29 eV (31%) too low and the 3 recombinations 0.28 eV (22%) too high. In rev-vdW-DF2, 29 differences between them of over 0.2 eV (0.87 on average) were 58% off, and 86% had the right sign. So rev-vdW-DF2 missed our pass mark (0.2 eV and 25%, with differences under 50% off and 85% right in sign). RPBE met it. Trends between faces are barely tested. No measured case had a halogen, a precursor or a large ligand, or was on Mo or a silicide.", "In all 26 whole reactions that were checked against tabulated enthalpies (of metal halides, carbonyls and RuO₄), all four methods put the way from the gaseous precursor to the film too far uphill, by a mean 1.6 to 1.9 eV a molecule (47% to 57% of the mean size). Their spread doesn't show this error, and how it's shared among the steps is unknown.", "A random 162 steps were searched again on PET-MAD alone, about three times as hard and from another seed. In rev-vdW-DF2 its top was over 0.1 eV lower (about 14% of a typical barrier) in 24, and that much higher in 11. Only 10 of the lower ones were converged saddles that lead to the products, and those were at most 0.5 eV lower.", "As a test of the program alone, VASP made r²SCAN+rVV10 single points on the same structures for 1099 steps of smaller fragments without spin. Its barriers differed from our DFT code's by a mean 0.004 eV (0.6% of their mean size), and by at most 0.03."], "outcome": "The top is a saddle that was converged on DFT's forces, with a negative curvature along its mode. DFT relaxations from its two sides gave the structures before and after it. Those could stop at 0.05 eV/Å, so either may be a shelf and no true minimum.", "top_above_the_reactants_eV": {"rev-vdW-DF2": 0.56, "r²SCAN+rVV10": 0.57, "optB88-vdW": 0.54, "RPBE": 0.54, "range": "0.03 eV, 5% of their mean size (0.03 eV without RPBE)"}, "reaction_energy_eV": {"rev-vdW-DF2": 0.27, "r²SCAN+rVV10": 0.22, "optB88-vdW": 0.29, "RPBE": 0.3, "range": "0.08 eV, 30% of their mean size (0.07 eV without RPBE)", "signs": "agree"}, "rates": {"about": "By transition-state theory, at kT/h over the highest in free energy of the top and the two sides, with no tunnelling, diffusion or count of equivalent paths. Where two fragments meet, a constant is per site, and is to be multiplied by both coverages. The adsorbate's atoms vibrate harmonically on a rigid slab, with imaginary modes and those under 50 cm⁻¹ raised to that, which understates the entropy of what is loosely bound.", "°C": [200, 300, 400], "forward": {"rev-vdW-DF2_zero_point_change_to_the_top_eV": -0.03, "rev-vdW-DF2_prefactor_over_the_top_at_300_°C_per_s": "9.7e+12", "log10_rate_constant_per_s": {"rev-vdW-DF2": [7.2, 8.3, 9.0], "r²SCAN+rVV10": [7.2, 8.2, 9.0], "optB88-vdW": [7.5, 8.5, 9.2], "RPBE": [7.4, 8.4, 9.1], "range": [0.3, 0.3, 0.2], "range_without_RPBE": [0.3, 0.3, 0.2]}}, "backward": {"rev-vdW-DF2_zero_point_change_to_the_top_eV": 0.0, "rev-vdW-DF2_prefactor_over_the_top_at_300_°C_per_s": "2.0e+12", "log10_rate_constant_per_s": {"rev-vdW-DF2": [9.2, 9.8, 10.1], "r²SCAN+rVV10": [8.6, 9.2, 9.7], "optB88-vdW": [9.6, 10.1, 10.4], "RPBE": [9.7, 10.2, 10.5], "range": [1.1, 1.0, 0.8], "range_without_RPBE": [1.0, 0.9, 0.7]}}}, "in_rev-vdW-DF2": {"apart": {"MoO(NH2)Cl2*": "Mo to 4 Mo; Cl to 1 Mo (×2); N to 1 Mo; O to 1 Mo", "MoO(NH2)Cl*": "Mo to 4 Mo; Cl to 1 Mo; N to 1 Mo; O to 1 Mo", "Cl*": "Cl to 2 Mo"}, "along_the_path": {"before": {"eV_against_the_top_on_the_structures_mesh": -0.57, "parting_Mo1–Cl2_Å": 2.48, "bonded": "Mo to 4 Mo; Cl to 1 Mo (×2); N to 1 Mo; O to 1 Mo"}, "top": {"eV_against_the_top_on_the_structures_mesh": 0.0, "parting_Mo1–Cl2_Å": 3.41, "bonded": "Mo to 4 Mo; Cl to 2 Mo; Cl to 1 Mo; N to 1 Mo; O to 1 Mo"}, "after": {"eV_against_the_top_on_the_structures_mesh": -0.02, "parting_Mo1–Cl2_Å": 3.77, "bonded": "Mo to 4 Mo; Cl to 2 Mo; Cl to 1 Mo; N to 1 Mo; O to 1 Mo"}}, "at_the_top": {"bonds_to_the_slab_Å": {"Mo1–Mo(s)": [2.75, 2.81, 2.85, 3.04], "Cl2–Mo(s)": [2.51, 2.81], "Cl3–Mo(s)": [2.54], "N4–Mo(s)": [2.15], "O7–Mo(s)": [2.04]}, "own_bonds_Å": {"Mo1–Cl3": 2.39, "Mo1–N4": 2.09, "N4–H5": 1.03, "N4–H6": 1.03, "Mo1–O7": 1.79}, "bader_charge_e": -1.35, "bader_charges_e": {"Mo1": 1.21, "Cl2": -0.63, "Cl3": -0.58, "N4": -1.19, "H5": 0.38, "H6": 0.36, "O7": -0.9}, "work_function_eV": {"clean": 4.15, "with_it": 4.09}, "d_band_centre_of_the_bonded_atoms_when_clean_eV": -0.31, "largest_move_of_a_slab_atom_Å": 0.24, "wavenumbers_cm-1": "74i 86 94 105 108 174 180 186 229 268 307 392 411 531 623 712 736 744 1481 3328 3411", "structure_Å": "Mo1 0.00 0.00 1.73; Cl2 2.03 2.74 1.90; Cl3 1.88 -1.35 2.32; N4 -1.22 1.68 1.94; H5 -0.74 2.54 2.23; H6 -2.04 1.54 2.53; O7 -1.27 -1.26 1.79; Mo(s) -1.35 -1.38 -0.24; Mo(s) 1.61 1.60 -0.30; Mo(s) -1.37 1.51 -0.20; Mo(s) 1.61 -1.34 -0.21; Mo(s) 1.69 4.53 -0.24"}}, "doubts": ["Some of these results are doubtful; see the notes after them."], "notes_on_the_results": {"doubts": ["The top had the program's warning on its electronic state: density in vacuum."]}, "run_times": ["a search for a fragment's poses with the learned potential PET-MAD (115 atoms): 1,462 s on 16 vCPUs (Intel Xeon).", "a search for a step's saddles with the learned potential PET-MAD (115 atoms): 727 s on 16 vCPUs (Intel Xeon).", "rev-vdW-DF2 search for a saddle and its ends in our DFT code, with the learned potential PET-MAD choosing the steps, 2 runs (115 atoms): 514 to 1,155 s each on 16 vCPUs (AMD EPYC).", "rev-vdW-DF2 relaxation of a slab in our DFT code (108 atoms): 56 s on 16 vCPUs (AMD EPYC).", "rev-vdW-DF2 single point on a slab in our DFT code, with a search for lower electronic states, 3 runs (108 to 115 atoms): 35 to 519 s each on 16 vCPUs (AMD EPYC, Intel Xeon).", "r²SCAN+rVV10 single point on a slab in our DFT code, with a search for lower electronic states, 2 runs (108 to 115 atoms): 276 to 332 s each on 16 vCPUs (AMD EPYC, Intel Xeon).", "optB88-vdW single point on a slab in our DFT code, with a search for lower electronic states, 2 runs (108 to 115 atoms): 114 to 247 s each on 16 vCPUs (Intel Xeon).", "RPBE single point on a slab in our DFT code, with a search for lower electronic states, 2 runs (108 to 115 atoms): 162 to 180 s each on 16 vCPUs (Intel Xeon).", "searches for saddles and their ends with a learned potential, and not DFT (115 atoms): 32 s on one shared H100.", "rev-vdW-DF2 force constants of an adsorbate by finite differences in our DFT code, 2 runs (115 atoms): 763 to 844 s each on 16 vCPUs (AMD EPYC, Intel Xeon)."]}